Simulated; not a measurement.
{"formula": "Sc3Hf2Zr3", "space_group": "Immm", "property": "orbital make-up of the electronic states", "method": {"name": "r²SCAN, with Löwdin's projections of the states", "program": "our DFT code", "known_error": "In our tests on 61 crystals, our DFT code and VASP agreed within 0.05 eV on a centre and 1 point on a share nine times in ten, but another choice of orbitals often changes a share by 10 to 60% of itself, and typically moves a centre by 0.1 eV, or by 0.3 for an early metal's d and 0.7 for a metal's p."}, "notes": ["Our DFT code projects the states on free atoms' orbitals, made orthogonal by Löwdin's method, and our own script averages over energy, so counts and shares are approximate.", "A shell's centre is the mean energy of the middle 80% of its filled states, over all its element's atoms, and its marks are the means around their 10% and 90% points. Its count includes its share of the bonds, so a formally empty shell has one too.", "Energies are from the Fermi level, and states are counted down to −17 eV. A shell may have gaps between its marks, so its centre is a mean and needn't be a level. Weight in a distant band can pull a mark far out, and the centre too.", "Densities of states are of both spins, and are converged to about 5%, except beside narrow peaks and in dips. Those at the Fermi level are averaged over about 0.1 eV, so beside a steep edge they take in its tail.", "The rest of the states lies in shells that aren't named, such as most elements' outer s, or in no orbital, as between the atoms. Most metals' empty p shells aren't projected on, so their neighbours' counts and shares take in part of that weight.", "The d shell of Sc is wide enough to take in part of the neighbours' states, so its weight in the filled states and at the Fermi level can be too high.", "These states are calculated without spin–orbit coupling, which would split Hf 5d."], "values": {"filled_shells": {"Sc 3d": {"electrons_per_atom": 1.8, "centre_eV": -1.16, "lower_mark_eV": -2.5, "upper_mark_eV": -0.2}, "Hf 5d": {"electrons_per_atom": 3.1, "centre_eV": -1.38, "lower_mark_eV": -2.8, "upper_mark_eV": -0.3}, "Zr 4d": {"electrons_per_atom": 3.3, "centre_eV": -1.18, "lower_mark_eV": -2.5, "upper_mark_eV": -0.2}}, "states_at_the_fermi_level_per_eV_per_atom": 1.5, "mean_states_per_eV_per_atom_in_ranges_from_the_fermi_level": {"−1.5 to 0 eV": 1.26, "−0.3 to 0 eV": 1.2, "0 to 0.3 eV": 1.43, "0 to 1.5 eV": 1.33}, "shares_at_the_fermi_level_percent": {"Zr 4d": 39, "Sc 3d": 25, "Hf 5d": 19, "the rest": 18}, "states_at_the_fermi_level_per_eV_per_atom_of_its_element": {"Sc 3d": 0.99, "Hf 5d": 1.13, "Zr 4d": 1.55}}, "structure": {"cell": {"a": 4.513, "b": 4.551, "c": 18.173}, "sites": [["Sc", "2a", 0, 0, 0], ["Sc", "4j", 0.5, 0, 0.1266], ["Hf", "4i", 0, 0, 0.2495], ["Zr", "2c", 0.5, 0.5, 0], ["Zr", "4j", 0.5, 0, 0.3711]], "relaxed_in": "r²SCAN", "starting_structure": "a calculated one from the Alexandria database"}, "ground_state": {"method": "r²SCAN", "program": "our DFT code", "energy_above_hull_meV_per_atom": 89, "magnetic_order": "none"}, "notes_on_the_results": {"notes": ["Within 1.5 eV of the Fermi level the density of states, per eV and atom and averaged over about 0.1 eV, is highest (1.53) at +0.80 eV. Within 1.5 eV of the Fermi level it is lowest (1.03) at the upper end of that range."]}, "run_times": {"this_property": ["Our DFT code, r²SCAN single point with density of states (8 atoms, 8×8×8 k-mesh, 15×15×15 k-mesh for the density of states): 41 s on 16 vCPUs (AMD EPYC)."]}}